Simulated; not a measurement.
{"material": "amorphous SiO₂/largely crystalline HfO₂ with an oxide layer of 50% Al and 50% Ga", "family": "dipole layers between amorphous silica and largely crystalline hafnia", "design": {"dopant": "Ga", "codopant": "Al", "share": 50}, "added_cations_1e14_per_cm2": {"Al": 3.63, "Ga": 3.63}, "method": "Learned potentials made this structure. NEP89 quenched the two films, and PET-MAD relaxed them, and then, with every mass set to 25 u, melted the middle of the stack at 5000 K, held it at 3200 K for 4.5 ps, cooled it to 1400 K in 9 ps and then to 100 K, and relaxed it. r²SCAN at 500 eV (PAW, Γ point, dipole correction) then relaxed it for up to 12 steps, towards 0.12 eV/Å. Atoms tagged 0 stayed where the potentials put them, and those tagged 2 moved as one body. The undoped stacks' and crystalline oxides' values were calculated beforehand in the DFT code, with the same PAW files. A threshold shift is the vacuum step of a blank, which is the same stack with a layer of HfO₂, less this stack's.", "check_against_measurements": "This method missed its check: for six elements, differences between mean shifts were 0.32 V off, where 0.25 was allowed and predicting no change gives 0.44. That supports a large change's direction, and not its size. The other quantities are unchecked. Measured with Al alone, in other stacks: +40 mV for each 10¹⁴/cm² (Suarez-Segovia et al., IEEE Electron Device Letters), and +0.12 V for 0.56 nm of its oxide (Zheng et al., IEEE Transactions on Electron Devices, 2022). No measured shift was compared for Ga.", "limits": "There is no silicon channel, gate metal or fixed charge, and the layer was put at the interface by hand. The potentials have no explicit long-range electrostatics. PET-MAD's energies favour large dipoles more than r²SCAN's do, so it probably exaggerates differences between layers. The slab's free faces can set its gap. The melt's height is fixed by an assumed volume for each oxide, which the added thickness mostly repeats.", "note": "This is one small glass. Its step scatters from glass to glass by 0.6 to 1.2 V, depending on the layer, so only the mean of many is a prediction. A state's shares are as the DFT code divides it among the atoms, and another division would give other shares.", "zero_of_the_shifts": "The blank only adds HfO₂ to HfO₂, which should shift nothing, yet its vacuum step lies 0.26 ± 0.05 V from that of the stack with no layer, for an unknown cause. So the zero of these shifts is unsure by about that much, and those from the blank were mostly more negative than the measured ones.", "threshold_shift_of_all_cells_V": {"mean": 0.173, "standard_error": 0.076, "cells": 128, "mean_from_the_stack_with_no_layer": 0.437}, "r2SCAN": {"vacuum_step_hafnia_less_silica_eV": -1.032, "slab_gap_eV": 3.742, "highest_filled_state_shares": {"O": 0.96, "Si": 0.0, "Hf": 0.04, "Al": 0.0, "Ga": 0.0}, "lowest_empty_state_shares": {"O": 0.55, "Si": 0.02, "Hf": 0.25, "Al": 0.04, "Ga": 0.13}, "threshold_shift_V": -0.383, "largest_force_left_eV_per_angstrom": 0.106, "dopants": {"Al": {"effective_coordination_number": 3.89, "oxygen_bond_angstrom": 1.77, "share_of_its_oxygens_on_Si": 0.46, "share_of_its_oxygens_on_Hf": 0.31}, "Ga": {"effective_coordination_number": 4.35, "oxygen_bond_angstrom": 1.884, "share_of_its_oxygens_on_Si": 0.21, "share_of_its_oxygens_on_Hf": 0.71}}, "Si_O_Si_bridges": 43, "oxygens_on_one_Si": 10, "O_O_bonds": 0}, "structure_from_the_learned_potentials": {"cell_angstrom": [10.5, 10.5, 28.0], "elements": "O O O O O Si Si O Si Si Si O Si Si O O O Si O Si Si O O Si Si Si O O O O O Si O O O O O O O O Si O O O Si O O O O O O O O Si O O O Si Si O Si Si Si O Si O Si O O O O O Hf O O O Hf O Hf O O O O O O O Hf O O O Hf Hf O O O O Hf O O O O O O Hf Hf O Hf O Hf O O Hf O O Hf Hf O O Hf O Hf O Hf O Hf O Hf O O Hf O Hf O O Hf O O O O O O O Hf Hf Al O Ga Ga Al O O Ga O Al O O O O O O O Ga O Al", "tags": "10101100000011110010110100110001001100111010000101011100101101001011011021122222121211221221222121211111111222211122211221121112221212122121121111111111111111111111", "positions_angstrom": [[9.517, 7.387, 10.052], [6.463, 9.793, 5.011], [5.798, 4.806, 12.638], [7.145, 3.904, 5.392], [3.39, 5.118, 12.28], [9.306, 0.782, 8.762], [5.062, 9.721, 5.849], [4.737, 3.018, 5.935], [2.286, 0.317, 5.929], [1.471, 7.931, 7.198], [6.609, 5.971, 8.285], [3.157, 4.156, 7.665], [1.848, 4.919, 11.775], [8.636, 6.094, 10.426], [1.213, 8.119, 8.783], [0.846, 5.989, 12.423], [5.326, 6.929, 7.91], [5.747, 4.28, 6.127], [1.718, 8.488, 13.645], [3.699, 2.698, 7.125], [0.125, 8.586, 9.876], [4.802, 3.989, 10.299], [3.79, 0.089, 5.293], [6.124, 9.659, 14.342], [8.681, 3.822, 5.96], [6.807, 9.943, 8.279], [9.847, 9.951, 9.478], [4.51, 9.235, 11.151], [4.597, 8.189, 5.74], [6.177, 4.528, 7.678], [0.676, 4.201, 8.304], [4.173, 2.502, 9.894], [8.748, 3.639, 7.58], [8.982, 10.395, 5.072], [8.435, 6.122, 12.078], [7.132, 5.993, 9.813], [1.889, 9.407, 6.641], [8.011, 6.479, 7.564], [9.748, 2.17, 9.489], [7.657, 0.721, 8.806], [2.133, 4.128, 8.968], [4.516, 2.015, 8.344], [4.94, 1.686, 16.369], [9.978, 0.842, 7.288], [9.97, 1.032, 5.673], [5.452, 10.163, 7.389], [8.366, 7.775, 5.249], [2.555, 2.755, 9.767], [2.732, 6.909, 6.946], [0.937, 8.909, 11.208], [0.962, 0.732, 5.065], [2.638, 0.127, 12.377], [4.532, 1.402, 11.043], [1.341, 9.64, 12.597], [9.45, 2.54, 5.313], [2.49, 1.681, 6.802], [5.022, 6.746, 10.873], [7.912, 9.303, 5.59], [5.741, 8.247, 10.774], [6.364, 8.87, 9.4], [9.066, 6.73, 6.304], [4.813, 5.21, 11.429], [4.341, 6.862, 6.6], [4.889, 5.607, 5.695], [4.203, 0.083, 11.972], [9.337, 5.275, 5.622], [9.744, 3.665, 8.852], [7.038, 8.388, 11.72], [0.046, 7.358, 6.634], [2.042, 5.223, 10.164], [9.332, 4.689, 10.047], [7.828, 9.237, 7.224], [9.627, 9.506, 21.448], [1.32, 8.629, 18.263], [3.476, 3.495, 14.709], [0.24, 0.756, 21.169], [6.958, 7.755, 22.54], [5.807, 2.506, 22.979], [4.368, 2.504, 21.459], [2.999, 9.497, 22.921], [6.582, 1.312, 18.067], [0.555, 6.006, 22.985], [1.278, 3.447, 12.194], [5.808, 6.009, 22.979], [4.266, 6.155, 19.419], [6.342, 3.659, 14.904], [6.959, 4.256, 22.545], [2.998, 6.0, 22.933], [1.403, 1.849, 17.721], [0.24, 4.254, 21.172], [9.624, 2.506, 21.451], [1.123, 10.301, 17.28], [2.962, 0.754, 20.974], [5.488, 4.254, 21.163], [2.999, 2.496, 22.938], [8.362, 2.368, 15.883], [9.626, 6.006, 21.448], [6.964, 6.005, 19.242], [0.555, 2.503, 22.989], [4.428, 5.938, 14.936], [9.166, 2.547, 19.065], [1.438, 3.976, 16.334], [4.164, 9.39, 19.061], [5.417, 5.554, 17.958], [0.024, 6.388, 17.525], [8.922, 2.057, 13.269], [9.443, 0.521, 14.739], [5.489, 7.752, 21.153], [4.37, 6.002, 21.458], [2.965, 7.742, 20.973], [8.246, 2.51, 22.917], [7.921, 7.815, 18.747], [9.535, 6.09, 19.335], [9.152, 7.725, 17.221], [1.707, 7.751, 22.558], [1.706, 4.251, 22.564], [8.215, 4.256, 20.96], [3.94, 4.188, 17.248], [3.0, 7.681, 18.842], [8.215, 0.76, 20.96], [6.956, 0.756, 22.542], [6.852, 9.441, 18.339], [3.068, 2.481, 16.394], [8.246, 9.506, 22.909], [2.723, 5.527, 16.167], [9.51, 4.633, 17.264], [8.314, 0.574, 18.773], [2.963, 4.244, 20.98], [0.556, 9.504, 22.986], [4.372, 9.502, 21.451], [9.646, 0.684, 17.18], [1.708, 0.752, 22.56], [9.264, 9.42, 19.366], [0.243, 7.756, 21.164], [8.278, 4.455, 18.912], [5.808, 9.506, 22.972], [8.247, 6.01, 22.912], [0.43, 1.993, 15.039], [8.217, 7.754, 20.957], [3.02, 0.235, 16.786], [0.968, 6.658, 15.652], [5.486, 0.756, 21.157], [10.33, 2.781, 16.902], [5.094, 10.4, 17.549], [7.775, 7.584, 13.029], [0.031, 10.456, 13.14], [8.01, 3.334, 14.269], [6.548, 2.579, 16.567], [9.841, 5.917, 13.196], [3.925, 7.144, 17.027], [9.528, 4.443, 14.057], [5.346, 7.402, 15.673], [1.91, 6.05, 18.078], [4.886, 4.408, 14.115], [9.376, 7.5, 13.917], [7.576, 10.298, 14.547], [5.192, 10.476, 13.299], [0.213, 9.558, 15.624], [6.688, 3.956, 17.784], [6.4, 8.0, 14.121], [6.531, 6.878, 16.945], [0.104, 2.913, 13.41], [5.324, 9.377, 15.77], [0.449, 8.063, 14.726]]}, "structure_after_r2SCAN": {"cell_angstrom": [10.5, 10.5, 28.0], "elements": "O O O O O Si Si O Si Si Si O Si Si O O O Si O Si Si O O Si Si Si O O O O O Si O O O O O O O O Si O O O Si O O O O O O O O Si O O O Si Si O Si Si Si O Si O Si O O O O O Hf O O O Hf O Hf O O O O O O O Hf O O O Hf Hf O O O O Hf O O O O O O Hf Hf O Hf O Hf O O Hf O O Hf Hf O O Hf O Hf O Hf O Hf O Hf O O Hf O Hf O O Hf O O O O O O O Hf Hf Al O Ga Ga Al O O Ga O Al O O O O O O O Ga O Al", "tags": "10101100000011110010110100110001001100111010000101011100101101001011011021122222121211221221222121211111111222211122211221121112221212122121121111111111111111111111", "positions_angstrom": [[9.533, 7.426, 10.049], [6.463, 9.793, 5.011], [5.835, 4.909, 12.612], [7.145, 3.904, 5.392], [3.422, 5.262, 12.239], [9.292, 0.804, 8.758], [5.062, 9.721, 5.849], [4.737, 3.018, 5.935], [2.286, 0.317, 5.929], [1.471, 7.931, 7.198], [6.609, 5.971, 8.285], [3.157, 4.156, 7.665], [1.897, 5.063, 11.717], [8.651, 6.135, 10.434], [1.218, 8.147, 8.782], [0.898, 6.156, 12.321], [5.326, 6.929, 7.91], [5.747, 4.28, 6.127], [1.775, 8.651, 13.612], [3.699, 2.698, 7.125], [0.134, 8.632, 9.873], [4.823, 4.056, 10.281], [3.79, 0.089, 5.293], [6.232, 9.879, 14.331], [8.681, 3.822, 5.96], [6.807, 9.943, 8.279], [9.822, 9.966, 9.46], [4.547, 9.308, 11.164], [4.597, 8.189, 5.74], [6.177, 4.528, 7.678], [0.676, 4.201, 8.304], [4.202, 2.562, 9.884], [8.748, 3.639, 7.58], [8.982, 10.395, 5.072], [8.488, 6.227, 12.094], [7.15, 6.005, 9.813], [1.889, 9.407, 6.641], [8.011, 6.479, 7.564], [9.737, 2.188, 9.492], [7.645, 0.74, 8.785], [2.137, 4.149, 8.961], [4.516, 2.015, 8.344], [5.044, 1.951, 16.358], [9.978, 0.842, 7.288], [9.97, 1.032, 5.673], [5.452, 10.163, 7.389], [8.366, 7.775, 5.249], [2.579, 2.801, 9.783], [2.732, 6.909, 6.946], [0.933, 9.026, 11.197], [0.962, 0.732, 5.065], [2.689, 0.254, 12.321], [4.607, 1.478, 11.021], [1.38, 9.79, 12.558], [9.45, 2.54, 5.313], [2.49, 1.681, 6.802], [5.043, 6.814, 10.835], [7.912, 9.303, 5.59], [5.755, 8.303, 10.774], [6.371, 8.875, 9.387], [9.066, 6.73, 6.304], [4.842, 5.286, 11.403], [4.341, 6.862, 6.6], [4.889, 5.607, 5.695], [4.26, 0.178, 11.953], [9.337, 5.275, 5.622], [9.739, 3.683, 8.859], [7.06, 8.443, 11.699], [0.046, 7.358, 6.634], [2.084, 5.298, 10.097], [9.342, 4.725, 10.049], [7.828, 9.237, 7.224], [9.741, 9.782, 21.432], [1.454, 8.923, 18.277], [3.546, 3.814, 14.773], [0.354, 1.033, 21.152], [7.073, 8.032, 22.523], [5.922, 2.782, 22.962], [4.482, 2.781, 21.443], [3.113, 9.774, 22.905], [6.666, 1.586, 18.094], [0.669, 6.283, 22.968], [1.34, 3.601, 12.166], [5.922, 6.286, 22.962], [4.38, 6.433, 19.406], [6.459, 3.923, 14.929], [7.074, 4.533, 22.528], [3.112, 6.277, 22.916], [1.508, 2.097, 17.741], [0.355, 4.531, 21.156], [9.739, 2.783, 21.435], [1.239, 10.552, 17.264], [3.076, 1.031, 20.957], [5.602, 4.531, 21.146], [3.113, 2.773, 22.921], [8.453, 2.622, 15.914], [9.74, 6.283, 21.431], [7.089, 6.281, 19.242], [0.67, 2.78, 22.972], [4.572, 6.19, 14.93], [9.284, 2.811, 19.029], [1.528, 4.231, 16.375], [4.303, 9.655, 19.048], [5.542, 5.83, 17.968], [0.136, 6.589, 17.495], [9.005, 2.269, 13.3], [9.545, 0.729, 14.749], [5.603, 8.029, 21.137], [4.485, 6.279, 21.442], [3.079, 8.019, 20.956], [8.361, 2.786, 22.9], [8.058, 8.079, 18.704], [9.661, 6.353, 19.313], [9.301, 7.957, 17.192], [1.822, 8.028, 22.542], [1.82, 4.528, 22.548], [8.33, 4.532, 20.943], [4.048, 4.453, 17.288], [3.124, 7.956, 18.836], [8.329, 1.037, 20.943], [7.07, 1.033, 22.526], [6.997, 9.711, 18.265], [3.158, 2.752, 16.45], [8.361, 9.783, 22.893], [2.849, 5.771, 16.159], [9.586, 4.875, 17.242], [8.419, 0.836, 18.758], [3.077, 4.52, 20.964], [0.671, 9.78, 22.969], [4.486, 9.779, 21.434], [9.753, 0.925, 17.152], [1.822, 1.029, 22.544], [9.374, 9.691, 19.342], [0.358, 8.033, 21.148], [8.386, 4.723, 18.906], [5.922, 9.782, 22.956], [8.362, 6.286, 22.895], [0.522, 2.213, 15.053], [8.332, 8.03, 20.94], [3.135, 0.493, 16.789], [1.076, 6.864, 15.617], [5.6, 1.033, 21.141], [10.424, 3.029, 16.925], [5.219, 10.661, 17.538], [7.86, 7.739, 13.017], [0.102, 10.639, 13.131], [8.125, 3.565, 14.299], [6.645, 2.846, 16.592], [9.94, 6.101, 13.172], [4.045, 7.399, 17.011], [9.656, 4.648, 14.073], [5.463, 7.659, 15.685], [2.031, 6.34, 18.055], [4.998, 4.637, 14.148], [9.468, 7.686, 13.876], [7.659, 10.564, 14.533], [5.262, 10.618, 13.268], [0.334, 9.772, 15.614], [6.785, 4.213, 17.813], [6.55, 8.228, 14.147], [6.66, 7.159, 16.956], [0.194, 3.102, 13.414], [5.424, 9.631, 15.755], [0.524, 8.27, 14.722]]}, "run_times": ["melt and quench of 2 cells with the learned potential PET-MAD, 64 runs (164 atoms): 2,013 to 5,082 s each on 4 vCPUs (AMD EPYC, Intel Xeon).", "r²SCAN relaxation, 128 runs (164 atoms): 107 to 628 s each on 16 vCPUs (AMD EPYC, Intel Xeon).", "HSE06 single point, 4 runs (164 atoms): 346 to 918 s each on 16 vCPUs (AMD EPYC, Intel Xeon)."]}